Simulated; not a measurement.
{"formula": "BaCoGe", "space_group": "C2/m", "property": "plasma frequency and Fermi velocity", "method": {"name": "r²SCAN", "program": "The DFT code and BoltzTraP2 26.3.1", "known_error": "In our tests on 28 metals, its plasma frequencies missed the measured ones by 13% in the median and were mostly too high, most of all in the magnets Fe and FeSn, at 1.7 and 2.6 times the measured."}, "notes": ["BoltzTraP2 interpolated the bands from 2576 irreducible k-points. The sums over the Fermi surface are at 300 K, without spin–orbit coupling, averaged over magnetic domains. The plasma frequency is Drude's, unscreened. All electrons are taken to have one mean free path λ, which isn't calculated. Correlations that make electrons heavier are left out.", "These are the figures of the magnetic order that is given, and can change much with that order.", "The remaining notes are on the crystal's structure and ground state.", "r²SCAN puts the magnetic metals Cr, Fe and Co too low in energy beside many of their compounds, so one that has been made can seem unstable, most of all where that element is among its competing phases.", "r²SCAN can give a metal moments that are too large, or that the real one lacks, and can choose the wrong order."], "caution": "The crystal's structure or ground state is in some doubt; see the notes after the results.", "values": {"plasma_frequency_eV": 1.41, "rms_fermi_velocity_1e5_m_per_s": 2.34, "resistivity_times_mean_free_path_1e-16_ohm_m2": 63.3, "lowest_plasma_frequency_eV": 0.65, "highest_plasma_frequency_eV": 2.05, "resistivity_times_mean_free_path_along_best_axis_1e-16_ohm_m2": 31.4, "resistivity_times_mean_free_path_along_worst_axis_1e-16_ohm_m2": 244}, "structure": {"cell": {"a": 12.675, "b": 4.242, "c": 5.978, "beta": 104.43}, "sites": [["Ba", "4i", 0.102, 0, 0.3109], ["Co", "4i", 0.2064, 0, 0.8929], ["Ge", "4i", 0.3672, 0, 0.1897]], "relaxed_in": "r²SCAN", "starting_structure": "a calculated one from the Alexandria database"}, "ground_state": {"method": "r²SCAN", "program": "dft", "energy_above_hull_meV_per_atom": 124, "magnetic_order": "antiferromagnetic"}, "notes_on_the_results": {"notes": ["The plasma frequency is 2.05 eV along b, 1.15 at 17° from [101] and 0.65 at 23° from [10−1], with a root mean square of 1.41. On their own k-mesh, these sums have 0.36 states per eV and atom at the Fermi level.", "The resistivity times λ is 31.4 × 10⁻¹⁶ Ω m² along b, 87.7 at 16° from [101] and 244 at 24° from [10−1], with a harmonic mean of 63.3.", "The remaining notes are on the crystal's structure and ground state.", "A non-collinear magnetic order, of which none was calculated, is likely to be lower.", "In its magnetic order, a distortion strains the crystal by up to 0.3%, which is averaged out in the structure that is given."]}, "run_times": {"this_property": ["r²SCAN single point with band energies, 11 runs (12 atoms, 384 k-points, spin-polarised): from 94 s (bands at 136 k-points) to 2.8 min (bands at 644 k-points) on 16 vCPUs (Intel Xeon), summing to 24 min.", "BoltzTraP2, band interpolation and Boltzmann transport, 4 runs (12 atoms, 12 bands): from 3 s (136 irreducible k-points) to 30 s (2,576 irreducible k-points) on 4 vCPUs (AMD EPYC), summing to 42 s.", "Together these used 6.4 vCPU-hours."]}}